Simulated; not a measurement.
{"formula": "Au5Sb4", "space_group": "I4/m", "property": "Mössbauer parameters", "of": {"nucleus": "121Sb"}, "method": {"name": "r²SCAN+rVV10", "program": "dft", "known_error": "In our tests its isomer shifts missed 16 measured ones by 0.5 mm/s on average, and its quadrupole couplings missed 83 measured ones of various elements, three of them Sb's, by 10% in the median."}, "notes": ["The parameters are for atoms at rest. Velocities are for the γ ray of 37.13 keV. The coupling is eQVzz, for the ground level's tabulated quadrupole moment Q of −543 mb (Stone, IAEA, INDC(NDS)-0833, 2021).", "The isomer shift is against InSb, from the density at the nucleus by a straight line that is fitted to the measured shifts of 16 sites. In our tests that line put InSb itself at +0.47 mm/s, and not at zero. How well it ranks similar crystals hasn't been tested.", "Spin–orbit coupling is left out, which can move the gradients at and beside Au and Sb. In our tests it moved some heavy elements' by next to nothing, and Bi's in Bi₂Se₃ by over half."], "structure": {"cell": {"a": 8.918, "c": 5.471}, "sites": [["Au", "2a", 0, 0, 0], ["Au", "8h", 0.2041, 0.4222, 0], ["Sb", "8h", 0.1275, 0.7188, 0]], "relaxed_in": "r²SCAN+rVV10", "starting_structure": "a calculated one from the Alexandria database"}, "values": {"sites": {"Sb": {"isomer_shift_mm_per_s": -1.05, "quadrupole_coupling_mm_per_s": 6.69, "Vzz_1e21_V_per_m2": -15.2, "asymmetry": 0.41, "Vzz_axis": "at right angles to c (towards a neighbouring Au)"}}}, "ground_state": {"method": "r²SCAN+rVV10", "program": "dft", "energy_above_hull_meV_per_atom": 113, "magnetic_order": "none"}, "notes_on_the_results": {"notes": ["By Löwdin's projections, Sb's valence shell holds 1.80 s and 3.49 p electrons, of which the p orbital along the axis of Vzz holds 1.27 electrons, and the two across it 1.11 each on average. These counts move charge from anions to cations, so they compare only between sites with like neighbours, and to about 0.03 electron. In our tests an imbalance of under 0.2 electron followed the gradient poorly. In a few test crystals an s electron was worth about −19 mm/s of shift, and a p electron +1.", "The remaining notes are on the crystal's structure and ground state.", "Another structure of this formula, one from OQMD in space group P2_1/c, lies 68 meV per atom below the crystal."]}, "run_times": {"this_property": ["r²SCAN+rVV10 single point with electric field gradients, 2 runs (9 atoms): 7 s (864 k-points) and 13 s (2,048 k-points) on 16 vCPUs (AMD EPYC).", "r²SCAN+rVV10 single point (9 atoms, 384 k-points): 35 s on 16 vCPUs (Intel Xeon).", "Together these used 15 vCPU-minutes."]}}